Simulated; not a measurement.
{"formula": "Na8SnSi6O18", "space_group": "R-3m", "property": "point defect", "of": {"defect": "Si vacancy"}, "method": {"name": "r²SCAN supercell at one k-point, searched from several starting structures in PBEsol, corrected for its size, and set against HSE06's band edges", "program": "VASP 6.6.1, with our DFT code for the band edges and the permittivity, and pydefect 0.10.1 for the correction"}, "notes": ["Charges from +2 to −4 were calculated, in a supercell of 66 atoms whose images lie 10.2 Å apart. There, at one mean-value k-point, away from Γ, VASP relaxed 59 defect structures with PBEsol, and then, with r²SCAN, the best at each charge that the defect held. A relaxation stops, often at its first step in the second functional, once it is predicted to gain under 4 meV more in the first or 8 meV in the second, and that gain is counted. One that runs out of steps may have up to 50 meV left. The size correction (after Kumagai and Oba) uses a static permittivity of 6.2 to 10.4 by axis.", "The remaining notes are on the crystal's structure and ground state.", "The gap in r²SCAN is typically 20 to 30% too narrow, by our tests."], "caution": "Some of these results are doubtful; see the notes after them.", "structure": {"cell": {"a": 10.195, "c": 13.205}, "sites": [["Na", "6c", 0, 0, 0.2433], ["Na", "9d", 0.5, 0, 0.5], ["Na", "9e", 0.5, 0, 0], ["Sn", "3a", 0, 0, 0], ["Si", "18h", 0.1522, 0.8478, 0.5692], ["O", "18g", 0.2578, 0, 0.5], ["O", "18h", 0.0894, 0.9106, 0.099], ["O", "18h", 0.1125, 0.8875, 0.6761]], "relaxed_in": "r²SCAN", "starting_structure": "a calculated one from the Materials Project"}, "values": {"stable_charges": null, "transition_levels": null, "formation_energy_with_fermi_level_at_valence_band_top_eV": null, "formation_energy_with_fermi_level_in_mid_gap_eV": null}, "ground_state": {"method": "r²SCAN", "program": "our DFT code", "energy_above_hull_meV_per_atom": 0, "magnetic_order": "none"}, "notes_on_the_results": {"notes": ["The band edges are HSE06's, by our DFT code, 6.0 eV apart. Aligned by the mean electrostatic potential, HSE06's valence-band top lies 0.82 eV below r²SCAN's, and its conduction-band bottom 0.24 eV above r²SCAN's, whose gap is 4.90 eV with the supercell's settings. These values leave out spin–orbit coupling, which hardly changes the ground state's gap. Unless it is said below, a deep level stays put while those edges move, so its depth changes by that edge's shift.", "The defect's levels aren't settled, since at a charge of +2 and −2 the whole cell rearranged. Started from the same rearrangement, the perfect supercell gains nothing that matters in PBEsol, so the rearrangement is the defect's own, and reaches too far for this cell.", "The study goes on without counting those runs of the defect, so none of the numbers below is settled. Started from the distortion around one of the defect's states, the perfect supercell falls by 0.36 eV in PBEsol, and each state's energy may hold a gain of that kind. As the Fermi level rises through the gap, the defect's charge goes from +2 to +1, then 0, then −1, then −2, then −3, then −4. (+2/+1) lies 0.71 eV above the valence-band top and 5.24 eV below the conduction-band bottom. (+1/0) lies 1.56 eV above the valence-band top and 4.40 eV below the conduction-band bottom. (0/−1) lies 1.87 eV above the valence-band top and 4.08 eV below the conduction-band bottom. (−1/−2) lies 3.14 eV above the valence-band top and 2.81 eV below the conduction-band bottom. (−2/−3) lies 4.41 eV above the valence-band top and 1.55 eV below the conduction-band bottom. (−3/−4) lies 5.46 eV above the valence-band top and 0.49 eV below the conduction-band bottom.", "At a charge of −4, one Na atom nearby moves 2.8 Å, into the empty site, and then has 4 O at 2.08 to 2.21 Å. At a charge of −3, with one unpaired electron and 92% of the atoms' spin on one O, one Na atom nearby moves 2.7 Å, into the empty site, and then has 4 O at 2.13 to 2.18 Å. At a charge of −2, one Na atom nearby moves 2.4 Å, into the empty site, and then has 4 O at 2.13 to 2.27 Å, and two O have formed a bond of 1.49 Å. At a charge of −1, with one unpaired electron and 97% of the atoms' spin on two O, one Na atom nearby moves 2.4 Å towards the site, and then has 4 O at 2.16 to 2.43 Å, and two O have formed a bond of 1.33 Å. At a charge of 0, with two unpaired electrons and 74% of the atoms' spin on three O, one O atom nearby moves 1.0 Å, and then has 1 O at 1.31 Å, while one other O atom moves 0.6 Å.", "Formation energy, not settled: 4.10 eV with the Fermi level in mid-gap (2.93 eV at the valence-band top and −3.73 eV at the conduction-band bottom), under the conditions of growth that favour the defect most, with a chemical potential, counted from the element at 0 K, of −7.25 eV for Si, in equilibrium with O₂ gas at 1000 K and 1 bar, solid Na₂SiO₃ from the Materials Project and solid Na₂SnO₃ from the Materials Project. Under the conditions that favour it least, it costs 4.16 eV more. Where the energy is below zero, the defect would form until it had moved the Fermi level.", "At a charge of −2 the defect can capture a hole from the valence-band top, which frees 3.14 eV. Its luminescence isn't settled, since its levels aren't, so these numbers are only for information. The atoms then move, by 8.0 amu^½ Å in mass-weighted distance, and give 1.75 eV to phonons, so the emission peaks at 1.39 eV. Of that relaxation, 0.50 eV is the correction for the cell's size, mostly for the ions' polarisation beyond it. The motion and its forces are only those within the cell. By the forces that set off that motion, the phonons' mean energy is 31 meV, and so the Huang–Rhys factor is 56. That makes the band 0.55 eV wide at half its height in the cold, and 0.75 eV at 300 K. The two states' parabolas cross 0.28 eV up, which is the classical barrier to capture without light. Any error in HSE06's gap passes into these energies.", "At a charge of +2, 0, −1, −2, −3 and −4 at least one starting structure didn't settle, or rearranged the whole cell, and is left out. At a charge of −2 or above, the vacancy's holes can bond the anions around it in many ways. So further starting structures brought those anions together, or moved one towards the empty site. The most promising new structures, if any, were also relaxed in r²SCAN, and count where it finds them clearly lower. A still lower one isn't ruled out.", "These further numbers aren't settled. Another state at a charge of +2 isn't counted, since the whole cell rearranged. If it is counted, then by r²SCAN's own states, at +2, +1, 0, −1, −2, −3 and −4, (+2/+1) lies 1.18 eV above the valence-band top.", "Each charge's spin was chosen at a k-point that splits degenerate levels, and in PBEsol unless another came close there, so a higher one may be the true one. At a charge of −4, −3 and −2 it has in effect become Na on Si's site beside a vacancy of Na. No barrier to that change was calculated, so a plain vacancy may persist, with other levels. Only the nearest neighbours are listed, so longer bonds may be left out."], "on_the_method": {"known_error": "This sort of defect wasn't checked systematically, but donors' levels deeper than 0.1 eV were 0.4 eV from measured ones on average, and anion vacancies' 0.6 eV; formation energies were 0.5 eV off for Schottky and Frenkel pairs, nearly all in halides, and a like calculation of neutral oxygen vacancies was 0.8 eV off."}}, "run_times": {"this_property": ["Our DFT code, HSE06 single point with band energies (33 atoms, 3×3×3 k-mesh, bands at 1 k-point): 99 s on 16 vCPUs (Intel Xeon).", "Our DFT code, r²SCAN single point with band energies (33 atoms, 54 k-points, bands at 4 k-points): 31 s on 4 vCPUs (Intel Xeon).", "Our DFT code, r²SCAN DFPT Γ-point phonons, permittivity and Born charges with their ground state (33 atoms, 3×3×3 k-mesh, further k-points of its own for the field's response): 57 s on 16 vCPUs (AMD EPYC).", "pydefect, finite-size charge corrections, 54 runs: 1 to 3 s each on 4 vCPUs, summing to 1.8 min.", "Its runs, timed or not, include those on the perfect crystal, and any on an element, but not those behind its hull of competing phases."]}}